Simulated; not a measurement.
{"material": "amorphous Zr₀.₇Tb₀.₃O₁.₁₃N₀.₄₈ on GaN", "family": "amorphous insulators on GaN and silicon carbide", "design": {"channel": "GaN", "host": "Zr", "guest": "Tb", "share": 0.3, "nitrogen": 0.3}, "what": "one cell of amorphous Zr₀.₇Tb₀.₃O₁.₁₃N₀.₄₈", "formula": "Tb12Zr28N20O44", "method": "Quenched from the melt with the learned potential PET-MAD, which also gave the vibrations, and relaxed with its cell in r²SCAN (our DFT code). The gap with vibrations is from one snapshot, so its difference from the gap at rest is noisy. A gap is at Γ. It passes over one filled level for every 20 anions, and up to as many empty ones that are spread over fewer than ten atoms. The optical permittivity is from r²SCAN in VASP.", "check_against_measurements": {"summary": "Barriers for holes were compared with 18 photoemission values from three groups, mostly of simple oxides on GaN. A change of insulator within one group's values was 0.63 eV off, against 1.03 eV for predicting no change, but among the metal oxides alone it was hardly better than predicting no change. Barriers for electrons failed the same check (1.6 eV off, no better than no change), and oxynitrides, the interface's own dipole and the other properties are unchecked.", "properties": {"barrier for holes": {"bar": "missed, with an error in a change of 0.63 eV, where 0.5 was allowed and predicting no change gives 1.03", "least_change_taken_as_resolved": "0.65 eV"}}, "failed": {"barrier for electrons": "an error in a change of 1.63 eV, against a bar of 0.50 and 1.60 for predicting no change"}}, "known_limit": "Against 12 measured cases on GaN and SiC, ten of this method's conduction edges were within about 0.8 eV, as often high as low. MgO's was about 3 eV too low, and that of an oxide of Al and Ti 1.5 eV too high. So a change in the barrier for electrons between insulators was no better than predicting none. Where our DFT code holds a lanthanide's 4f shell in the core, it uses pslibrary's PAW files with an added f projector. That projector was set by agreement with VASP, so a repeat in VASP isn't wholly independent.", "caveats": ["The learned potential treated Tb as Y. DFT has Tb with its 4f shell in the core, so the edges leave out any 4f levels.", "By our own rule, a cell is partly crystallised if its cations' strongest Bragg peak is over half a perfect crystal's. Glassy ones have 0.15 to 0.4 of it, and some lie between.", "The hybrid's gaps of these glasses can miss those of real films by about 2 eV either way. Silica's is 9.9 eV against a measured 8.9 (Afanas'ev and Stesmans, 2000), and MgO's barriers on GaN are 2.3 eV for holes and 0.1 for electrons, against a measured 1.2 and 2.8 (Supardan and colleagues, 2019)."], "quench_ps": 13.8, "partly_crystallised": false, "density_g_cm3": 6.039, "optical_permittivity_zz": 5.364, "gap_ev": {"r2scan": 2.929, "hse06": 3.7, "dielectric_dependent_pbe0": 3.955, "dielectric_dependent_pbe0_with_vibrations": 3.927}, "cations": {"Tb": {"anions_around": 6.667, "median_bond_angstrom": 2.35}, "Zr": {"anions_around": 5.893, "median_bond_angstrom": 2.127}}, "largest_force_left_ev_angstrom": 0.051, "structure_from_learned_potential": {"lattice_angstrom": [[11.474, 0.0, 0.0], [0.0, 11.474, 0.0], [0.0, 0.0, 11.474]], "sites_fractional": [["Tb", 0.5709, 0.4212, 0.9946], ["O", 0.2479, 0.3612, 0.8058], ["O", 0.5241, 0.3485, 0.8205], ["Tb", 0.195, 0.2531, 0.6215], ["Zr", 0.6694, 0.8416, 0.4536], ["N", 0.8899, 0.0476, 0.8801], ["N", 0.801, 0.2082, 0.3685], ["Zr", 0.1902, 0.5766, 0.5903], ["N", 0.4082, 0.0984, 0.3026], ["O", 0.8678, 0.9439, 0.0941], ["O", 0.3223, 0.6189, 0.71], ["Zr", 0.7567, 0.0617, 0.0108], ["O", 0.6472, 0.8148, 0.6373], ["N", 0.1014, 0.3489, 0.0107], ["Zr", 0.5498, 0.9968, 0.2693], ["Tb", 0.8666, 0.0461, 0.2664], ["Zr", 0.7986, 0.6317, 0.9057], ["O", 0.1611, 0.8701, 0.0142], ["Tb", 0.5539, 0.7748, 0.0155], ["Zr", 0.8529, 0.5725, 0.4243], ["O", 0.572, 0.0683, 0.7637], ["Tb", 0.3174, 0.9712, 0.0766], ["Zr", 0.8338, 0.7846, 0.1729], ["O", 0.709, 0.861, 0.2712], ["N", 0.1971, 0.6607, 0.4361], ["O", 0.1181, 0.5986, 0.177], ["O", 0.0026, 0.2713, 0.5712], ["Zr", 0.1115, 0.4719, 0.873], ["N", 0.9899, 0.3077, 0.8027], ["O", 0.6297, 0.6319, 0.8383], ["O", 0.4941, 0.3259, 0.3871], ["O", 0.49, 0.9114, 0.1334], ["Zr", 0.1649, 0.9396, 0.6601], ["Zr", 0.9648, 0.1381, 0.7452], ["N", 0.0255, 0.3833, 0.2617], ["Zr", 0.8609, 0.3178, 0.9457], ["N", 0.7704, 0.4273, 0.0574], ["N", 0.147, 0.0962, 0.7326], ["Zr", 0.056, 0.2461, 0.1554], ["Tb", 0.9931, 0.8697, 0.4544], ["O", 0.4816, 0.5877, 0.047], ["Tb", 0.7372, 0.946, 0.7613], ["Zr", 0.2581, 0.2622, 0.9624], ["Zr", 0.3162, 0.5636, 0.104], ["Zr", 0.3984, 0.0512, 0.7687], ["O", 0.9402, 0.5187, 0.9275], ["Zr", 0.6366, 0.3946, 0.4698], ["N", 0.6084, 0.2523, 0.5699], ["N", 0.0535, 0.5499, 0.7103], ["Zr", 0.9634, 0.7213, 0.6978], ["Zr", 0.2094, 0.0675, 0.3466], ["Tb", 0.986, 0.885, 0.935], ["Zr", 0.9175, 0.4194, 0.682], ["N", 0.3033, 0.4607, 0.2493], ["O", 0.116, 0.7893, 0.7834], ["O", 0.3441, 0.1047, 0.9274], ["O", 0.56, 0.5092, 0.5956], ["N", 0.7934, 0.1297, 0.6775], ["N", 0.1824, 0.9515, 0.4806], ["O", 0.6637, 0.9299, 0.9403], ["O", 0.3712, 0.368, 0.0317], ["O", 0.0138, 0.4904, 0.4663], ["N", 0.8125, 0.9565, 0.4562], ["O", 0.2304, 0.1763, 0.1298], ["N", 0.768, 0.4348, 0.3275], ["O", 0.6834, 0.0915, 0.1845], ["O", 0.2244, 0.5941, 0.9412], ["Zr", 0.6543, 0.2368, 0.7495], ["N", 0.2214, 0.9221, 0.241], ["O", 0.9835, 0.8581, 0.2643], ["Zr", 0.66, 0.6403, 0.6615], ["Zr", 0.2838, 0.7521, 0.8303], ["O", 0.3807, 0.1774, 0.6464], ["O", 0.2714, 0.4284, 0.5692], ["O", 0.9324, 0.7081, 0.5243], ["O", 0.7703, 0.3767, 0.7859], ["O", 0.3864, 0.8211, 0.9471], ["O", 0.5705, 0.3169, 0.1523], ["O", 0.7034, 0.6618, 0.4762], ["O", 0.0422, 0.1339, 0.3086], ["O", 0.8087, 0.4171, 0.5397], ["O", 0.9668, 0.7285, 0.0591], ["Tb", 0.4094, 0.441, 0.7069], ["Zr", 0.9354, 0.3206, 0.4106], ["O", 0.5059, 0.8441, 0.3825], ["N", 0.8846, 0.2066, 0.1052], ["O", 0.7306, 0.6977, 0.0554], ["N", 0.8556, 0.7787, 0.829], ["Zr", 0.1255, 0.7857, 0.1644], ["O", 0.3036, 0.7185, 0.1863], ["Zr", 0.7387, 0.1171, 0.5082], ["Tb", 0.3176, 0.8025, 0.3679], ["Zr", 0.1573, 0.5124, 0.3244], ["Tb", 0.9428, 0.5208, 0.132], ["N", 0.3301, 0.8939, 0.7236], ["O", 0.7048, 0.2165, 0.934], ["O", 0.5835, 0.0395, 0.4581], ["O", 0.8854, 0.6436, 0.2701], ["Tb", 0.3936, 0.2914, 0.2211], ["O", 0.8218, 0.5901, 0.7032], ["O", 0.2694, 0.2091, 0.4488], ["Zr", 0.4527, 0.1771, 0.4752], ["Zr", 0.7381, 0.3045, 0.1988], ["O", 0.9845, 0.9018, 0.6482]]}, "structure_after_r2scan": {"lattice_angstrom": [[11.363, 0.101, 0.394], [0.101, 11.243, -0.111], [0.394, -0.111, 11.736]], "sites_fractional": [["Tb", 0.5791, 0.4183, 0.9981], ["O", 0.2532, 0.3557, 0.811], ["O", 0.519, 0.3382, 0.8375], ["Tb", 0.1858, 0.2626, 0.634], ["Zr", 0.6606, 0.8455, 0.4589], ["N", 0.8931, 0.0503, 0.8782], ["N", 0.787, 0.2124, 0.3779], ["Zr", 0.2216, 0.5862, 0.6037], ["N", 0.4021, 0.0972, 0.3094], ["O", 0.8687, 0.9411, 0.0883], ["O", 0.3391, 0.6135, 0.7286], ["Zr", 0.7563, 0.0628, 0.0164], ["O", 0.6433, 0.8209, 0.6414], ["N", 0.0941, 0.3526, 0.0106], ["Zr", 0.547, 0.9893, 0.2705], ["Tb", 0.859, 0.0424, 0.2665], ["Zr", 0.7974, 0.6263, 0.8958], ["O", 0.1733, 0.8658, 0.9948], ["Tb", 0.5525, 0.7698, 0.0128], ["Zr", 0.8467, 0.5697, 0.4161], ["O", 0.568, 0.0674, 0.7716], ["Tb", 0.3206, 0.976, 0.0701], ["Zr", 0.8311, 0.781, 0.1687], ["O", 0.7103, 0.8688, 0.2755], ["N", 0.2011, 0.6623, 0.4489], ["O", 0.1211, 0.6094, 0.1923], ["O", 0.0006, 0.2645, 0.5662], ["Zr", 0.1149, 0.4741, 0.8625], ["N", 0.998, 0.3046, 0.7906], ["O", 0.6285, 0.6404, 0.8405], ["O", 0.4971, 0.3203, 0.3928], ["O", 0.4871, 0.9117, 0.1364], ["Zr", 0.1724, 0.9282, 0.6455], ["Zr", 0.9653, 0.1279, 0.737], ["N", 0.018, 0.3882, 0.2584], ["Zr", 0.8704, 0.314, 0.9452], ["N", 0.7801, 0.4276, 0.0624], ["N", 0.1474, 0.0846, 0.7206], ["Zr", 0.0537, 0.247, 0.1558], ["Tb", 0.9917, 0.8689, 0.4479], ["O", 0.481, 0.5874, 0.0494], ["Tb", 0.7357, 0.9436, 0.7657], ["Zr", 0.2652, 0.2722, 0.9694], ["Zr", 0.3112, 0.5592, 0.1053], ["Zr", 0.3942, 0.0499, 0.7652], ["O", 0.9434, 0.5191, 0.9194], ["Zr", 0.6384, 0.3895, 0.4752], ["N", 0.5944, 0.2552, 0.5903], ["N", 0.065, 0.5401, 0.6976], ["Zr", 0.9671, 0.7166, 0.6848], ["Zr", 0.2079, 0.0742, 0.3487], ["Tb", 0.9904, 0.8821, 0.927], ["Zr", 0.9192, 0.4158, 0.6732], ["N", 0.2996, 0.4688, 0.2577], ["O", 0.1232, 0.7765, 0.7643], ["O", 0.3308, 0.1075, 0.9209], ["O", 0.5625, 0.5124, 0.6011], ["N", 0.7923, 0.1244, 0.6768], ["N", 0.1909, 0.9472, 0.4688], ["O", 0.6665, 0.9335, 0.9453], ["O", 0.3744, 0.3749, 0.0439], ["O", 0.0011, 0.4799, 0.4632], ["N", 0.8067, 0.9554, 0.4575], ["O", 0.2347, 0.184, 0.131], ["N", 0.7521, 0.4395, 0.3339], ["O", 0.6798, 0.0921, 0.1887], ["O", 0.2157, 0.5916, 0.9502], ["Zr", 0.658, 0.2362, 0.7601], ["N", 0.2061, 0.9323, 0.2309], ["O", 0.9733, 0.8579, 0.2603], ["Zr", 0.6571, 0.644, 0.6642], ["Zr", 0.2884, 0.76, 0.836], ["O", 0.3738, 0.1836, 0.6517], ["O", 0.2872, 0.4281, 0.5746], ["O", 0.9281, 0.707, 0.518], ["O", 0.7729, 0.3822, 0.7976], ["O", 0.4026, 0.8401, 0.93], ["O", 0.573, 0.3195, 0.1552], ["O", 0.6996, 0.6656, 0.4802], ["O", 0.0324, 0.1462, 0.3185], ["O", 0.8034, 0.4096, 0.5434], ["O", 0.9778, 0.7277, 0.0581], ["Tb", 0.4256, 0.4112, 0.7025], ["Zr", 0.9379, 0.3084, 0.4105], ["O", 0.5014, 0.8393, 0.3788], ["N", 0.8848, 0.2025, 0.1074], ["O", 0.7348, 0.6985, 0.049], ["N", 0.8625, 0.7757, 0.8259], ["Zr", 0.1255, 0.7924, 0.1518], ["O", 0.3058, 0.7304, 0.1672], ["Zr", 0.7273, 0.1177, 0.5158], ["Tb", 0.3141, 0.8029, 0.352], ["Zr", 0.148, 0.5219, 0.3364], ["Tb", 0.9611, 0.5241, 0.1173], ["N", 0.3332, 0.8889, 0.7152], ["O", 0.707, 0.2183, 0.9388], ["O", 0.5749, 0.0377, 0.4617], ["O", 0.8777, 0.6388, 0.2627], ["Tb", 0.3953, 0.2956, 0.2304], ["O", 0.8231, 0.5897, 0.6989], ["O", 0.2607, 0.2141, 0.4573], ["Zr", 0.4422, 0.1775, 0.4787], ["Zr", 0.739, 0.3124, 0.2024], ["O", 0.9872, 0.9002, 0.6415]]}, "run_times": ["r²SCAN and HSE06 on the channel's crystal in our DFT code (4 atoms): 11 s on 16 vCPUs (Intel Xeon).", "melt, quench and vibrations of the glass with PET-MAD, 6 runs (104 atoms): 950 to 2,452 s each on 4 vCPUs (AMD EPYC, Intel Xeon).", "r²SCAN relaxation of the glass in our DFT code, 6 runs (104 atoms): 318 to 1,176 s each on 16 vCPUs (Intel Xeon).", "levels of the glass in our DFT code, once with HSE06 and twice with dielectric-dependent PBE0, 6 runs (104 atoms): 382 to 788 s each on 16 vCPUs (Intel Xeon).", "melt and quench of the insulator on the channel with PET-MAD, 10 runs (280 atoms): 781 to 2,419 s each on 16 vCPUs (AMD EPYC, Intel Xeon).", "r²SCAN relaxation of the stack in our DFT code, 10 runs (370 atoms): 454 to 1,360 s each on 16 vCPUs (Intel Xeon)."]}